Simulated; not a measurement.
{"formula": "CuGa0.5B0.5S2", "space_group": "I-42d", "property": "random alloy", "of": {"alloy": "CuGa1-xBxS2", "x": 0.5}, "method": {"name": "r²SCAN on a special quasirandom cell of 128 atoms, at 0 K and without the entropy of mixing; the gap is HSE06's without spin–orbit coupling, self-consistent on one k-point, plus what a dense mesh adds in the end members, and with degenerate band edges averaged", "program": "The DFT code, and icet 4.0 for the arrangement", "known_error": "In our tests on seven alloys with a gap and no moments, whose interaction parameters were between 0 and 0.25 eV, those lay 0.03 eV from measured or fitted values on average, usually above."}, "notes": ["The distances are means over each shared site's 4 nearest atoms."], "values": {"band_gap_eV": null, "end_members_gaps_in_this_structure_eV": {"CuGaS2": 2.15, "CuBS2": 2.76}, "mixing_energy_meV_per_atom": 33.6, "interaction_parameter_eV_per_shared_site": 0.538, "formation_energy_eV_per_atom": -0.545, "density_g_per_cm3": 4.29, "volume_Å3_per_atom": 16.24, "volume_above_vegards_law_percent": 0.1, "mean_nearest_neighbour_distances_Å": {"Ga–S": 2.27, "B–S": 1.97}}, "structure": {"cell": {"a": 5.148, "c": 9.806}, "sites": [["Cu", "4a", 0, 0, 0], [{"Ga": 0.5, "B": 0.5}, "4b", 0, 0, 0.5], ["S", "8d", 0.2765, 0.25, 0.125]], "relaxed_in": "r²SCAN", "starting_structure": "one between the relaxed CuGaS2 and CuBS2, both begun in the structure of CuGaS2, which is a measured one from the Crystallography Open Database"}, "ground_state": {"method": "r²SCAN", "program": "dft", "energy_above_hull_meV_per_atom": 34}, "notes_on_the_results": {"notes": ["Its gap in HSE06 has no value. Taken as they stand, this cell's levels give 2.95 eV, but that is 0.5 eV above the line between the end members' gaps, and so small a cell probably lacks the clusters that would narrow it.", "The structure is the supercell's average, in CuGaS2's symmetry, and the atoms lie up to 0.37 Å from its sites. A learned potential took the relaxation's first steps, and DFT finished it.", "The formation energy is relative to fcc Cu, α-rhombohedral B, α-Ga and orthorhombic S₈."]}, "run_times": {"this_property": ["r²SCAN single point, 2 runs (8 atoms): 7 s (75 k-points, spin-polarised) and 12 s (245 k-points) on 4 vCPUs.", "r²SCAN relaxation (8 atoms, 75 k-points, 4 steps): 6 s on 4 vCPUs (AMD EPYC 9R45).", "r²SCAN single point with band energies, 2 runs (8 atoms, 75 k-points): 4 s (bands at 3 k-points) and 11 s (bands at 61 k-points) on 4 vCPUs (AMD EPYC).", "The learned potential PET-MAD, first guess at the structure, which DFT may not use (8 atoms): 10 s on 4 vCPUs (AMD EPYC).", "r²SCAN single point, 5 runs (8 atoms): from 4 s to 9 s (both of those: 128 k-points) on 4 vCPUs (AMD EPYC), summing to 28 s.", "r²SCAN relaxation, 3 runs (8 atoms, 75 k-points): from 4 s (2 steps) to 6 s (6 steps) on 4 vCPUs (AMD EPYC), summing to 16 s.", "r²SCAN relaxation (128 atoms, 2×2×2 k-mesh, 4 steps): 63 s on 16 vCPUs (AMD EPYC).", "r²SCAN single point with band energies, 4 runs (8 atoms): from 3 s (75 k-points, bands at 3 k-points) to 4 s (75 k-points, bands at 61 k-points) on 4 vCPUs (AMD EPYC), summing to 13 s.", "r²SCAN single point with band energies (128 atoms, 1 k-point, bands at 1 k-point): 13 s on 16 vCPUs (AMD EPYC).", "The learned potential PET-MAD, relaxations of the shaken end members, with the choice of their supercell (128 atoms): 71 s on 4 vCPUs (AMD EPYC).", "HSE06 single point with band energies, 4 runs (8 atoms, bands at 2 k-points): from 6 s (75 k-points) to 33 s (5×5×5 k-mesh) on 16 vCPUs, summing to 57 s.", "icet and the learned potential PET-MAD, search for a special quasirandom structure, and its relaxation to start DFT from (128 atoms): 93 s on 4 vCPUs (AMD EPYC).", "r²SCAN+SOC single point with band energies, 2 runs (8 atoms, 16 k-points, bands at 2 k-points): 4 to 6 s each on 4 vCPUs (AMD EPYC).", "HSE06 single point with unfolded bands (128 atoms, 1 k-point, bands at 1 k-point): 20 min on 32 vCPUs (Intel Xeon).", "Together these used 12 vCPU-hours.", "Its runs, timed or not, include those on its pure end members."]}}